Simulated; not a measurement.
{"step": "N–H + H′₂ → N–H′ + HH′", "site": "a dangling bond on N, backed by two Ga and one Al", "place": "0.9 Å into the Al₀.₂₅Ga₀.₇₅N from interface 2, the N face, (000-1), of Al₀.₂₅Ga₀.₇₅N under Si₃N₄", "stack": "Si₃N₄ on the polar faces of Al₀.₂₅Ga₀.₇₅N", "series": ["the step X–H + H′₂ → X–H′ + HH′ (X is the site's own atom), at the dangling bonds in a stack of Si₃N₄ on the polar faces of Al₀.₂₅Ga₀.₇₅N", "X–H + H′₂ → X–H′ + HH′ (X is the site's own atom), at the dangling bond that H163 leaves in a stack of Si₃N₄ on the polar faces of Al₀.₂₅Ga₀.₇₅N, and in stacks of the same bonding, by the channel's share of Al"], "model": "The clean cell has 292 atoms and is 11.5 × 11.5 Å in the plane. It repeats 12 Å of Al₀.₂₅Ga₀.₇₅N and 11 Å of amorphous Si₃N₄, with no vacuum. In the plane the Al₀.₂₅Ga₀.₇₅N has r²SCAN's lattice constant of GaN (a = 3.184 Å). About a quarter of each plane's cations are Al, at random, but its band edges are an ordered alloy's. The film is one small network of about 3.0 g/cm³, which stands in for the glass. 10% of its atoms are H, which its band edges and permittivity leave out. Interface 1 has ten Ga–N and three Al–N bonds to the film. Interface 2 has seven N–Si bonds to the film, with three threefold N atoms left unbonded to it. Both faces' bonding was chosen by counting electrons, to fill every bond and to offset the crystal's polarisation. In r²SCAN the highest filled level, which lies mostly on N in the film, is 0.5 eV over the channel's valence edge. The cell has one twofold N atom, five fourfold N atoms and one fivefold Si atom. The cell has the bonds of a model of Si₃N₄ on the polar faces of GaN. That is one of 48 networks that were annealed by switching bonds under a model of springs, with 21 H atoms on chosen sorts of site. The learned potential PET-MAD relaxed the lowest, and r²SCAN chose among eight for a low energy, a clean gap, a small field in the channel and a usual density. The cell was aged until 47 anneals and pushes with PET-MAD proposed nothing that r²SCAN put 0.01 eV lower. r²SCAN then relaxed its atoms and its period. A real interface has many local structures, and this is only one.", "method": "Plane-wave PAW DFT in our DFT code, with waves that fade out about a cutoff of 510 eV and end at 561, the one k-point (¼, ¼, ¼) and 0.01 eV of Gaussian smearing. A model of springs sketched routes for this step, with its possible partners and the sides from which they meet. PET-MAD and another learned potential followed those, and proposed 1 route. The meta-GGA r²SCAN took a single point at each one's top, and relaxed the ends of each, with all atoms free in a fixed lattice. It ran a climbing-image nudged elastic band of five inner images on 1 of them. That path dipped under an end, so it was run again from the dip. The screened hybrid HSE06 then relaxed that route's ends and band again. The values in the double range-separated hybrid HISS are single points on HSE06's structures. The values in r²SCAN+rVV10 and the GGA RPBE are single points on r²SCAN's structures. The periodic images of each stage's fitted dipole are removed by this study's own model of layered dielectrics. Every functional's start, top and end were solved with a search for lower electronic states. This is one step at one site of one model, and another mechanism can be lower. The energies have no vibrations, tunnelling or temperature.", "known_errors": "Against 10 measured activation energies of H₂'s reaction with dangling bonds and of the H's loss, with zero-point terms, HSE06 was 0.35 eV off on average (16% of their size). That missed our marks, but beat predicting no change between like cases. The others' mean misses were: HISS 0.36 eV (17%), r²SCAN 0.39 eV (18%). At the Si and Ge of a channel, its barriers counted from H₂ in the gas were on average 0.33 eV too low (21%), and its energies to free an H atom 0.48 eV too high (18%). Some of the measured barriers count from H₂ dissolved in the oxide, which could move that first error by 0.1 eV (6%) either way. Those are all in Si, SiGe, SiC or SiO₂, and no other material's, passivant's or step's energy was checked. In 162 cases drawn at random, a wider search from another seed found a top over 0.1 eV lower in r²SCAN for 11, by up to 1.05 eV (65% of its barrier). In 124 cases, VASP's r²SCAN barrier on the same structures differed by 0.01 eV on average (0.9%).", "conventions": "The reaction energy is the end's less the start's. Each is this route's own local minimum, with the reactants or the products side by side, and their lowest form can lie well under it. Atoms keep their numbers in the clean stack, but for added ones and the site's own H, which follow those, and z runs across the layers. Each near atom is given in one periodic image, so a bond may cross the cell's edge. An IAO charge is an atom's charge in our DFT code's intrinsic atomic orbitals.", "bonds_in_HSE06": {"broken": ["N11–H293", "H294–H295"], "formed": ["N11–H294", "H293–H295"]}, "barrier_eV": {"HSE06": 2.09, "HISS": 2.26, "r²SCAN": 2.08, "r²SCAN+rVV10": 2.09, "RPBE": 2.05}, "reverse_barrier_eV": {"HSE06": 2.09, "HISS": 2.26, "r²SCAN": 2.08, "r²SCAN+rVV10": 2.09, "RPBE": 2.05}, "reaction_energy_eV": {"HSE06": 0.0, "HISS": 0.0, "r²SCAN": 0.0, "r²SCAN+rVV10": 0.0, "RPBE": 0.0}, "eV over the neutral passivated site alone and H₂ in the gas": {"start": {"HSE06": 0.21, "HISS": 0.15, "r²SCAN": 0.14, "r²SCAN+rVV10": 0.02, "RPBE": 0.51}, "top": {"HSE06": 2.31, "HISS": 2.4, "r²SCAN": 2.22, "r²SCAN+rVV10": 2.1, "RPBE": 2.56}, "end": {"HSE06": 0.21, "HISS": 0.15, "r²SCAN": 0.14, "r²SCAN+rVV10": 0.01, "RPBE": 0.51}}, "agreement_of_the_functionals": {"spread_of_the_barrier": "0.21 eV, or 10% of HSE06's barrier", "all_give_the_reaction_energy_one_sign": true}, "paths": {"HSE06": {"distance_along_it_angstrom": [0.0, 1.55, 3.32, 5.64, 6.79, 8.82, 10.07], "uncorrected_energy_eV": [0.0, 0.98, 1.16, 2.1, 0.82, 0.1, 0.0], "lengths_angstrom": {"N11–H293": [1.02, 1.14, 2.4, 2.6, 2.46, 2.77, 2.82], "N11–H294": [2.82, 2.76, 2.18, 1.33, 1.02, 1.02, 1.02], "H293–H295": [2.13, 2.89, 2.48, 1.11, 0.74, 0.74, 0.75], "H294–H295": [0.75, 0.74, 0.74, 0.95, 1.53, 1.96, 2.13]}}, "r²SCAN": {"distance_along_it_angstrom": [0.0, 1.31, 2.82, 6.03, 7.32, 9.28, 11.0], "uncorrected_energy_eV": [0.0, 0.29, 1.03, 2.09, 0.89, 0.41, 0.0], "lengths_angstrom": {"N11–H293": [1.02, 1.04, 2.3, 2.6, 2.49, 2.59, 2.82], "N11–H294": [2.83, 2.77, 2.45, 1.35, 1.02, 1.02, 1.02], "H293–H295": [2.13, 2.72, 3.03, 1.11, 0.74, 0.74, 0.75], "H294–H295": [0.75, 0.74, 0.74, 0.94, 1.6, 1.74, 2.12]}}}, "hydrogen's_vibrations_in_r²SCAN": {"moving_atoms_with_all_others_held": ["H293", "H294", "H295"], "harmonic_modes_per_cm": {"start": [309, 383, 471, 513, 569, 900, 973, 3318, 4335], "top": ["1200i", 265, 1070, 1217, 1314, 1359, 1493, 1591, 2123], "end": [310, 384, 475, 521, 572, 902, 975, 3315, 4330]}, "zero_point_energy_to_add_eV": {"barrier": {"H": -0.083, "D": -0.059}, "reverse_barrier": {"H": -0.084, "D": -0.059}, "reaction_energy": {"H": 0.001, "D": 0.001}}}, "rates": {"about": "Estimates as (kT/h) exp(−barrier/kT), with any zero-point term above, and with no entropy or tunnelling. They are for atoms that already lie as at that end, so the supply of a reactant isn't in them. A barrier under 0.15 eV has none, nor has a path with no top between its ends, or an end that is held or that lies over a dip. The isotope ratio is from the harmonic partition functions of the modes above. An error of 0.1 eV is a factor of 18 at 125 °C, and of 6 at 400 °C.", "forward at 125 °C": {"log10_per_second": {"HSE06": -12.5, "HISS": -14.6, "r²SCAN": -12.4, "r²SCAN+rVV10": -12.5, "RPBE": -12.0}, "spread_in_decades": 2.6, "rate_over_that_with_D_for_every_moving_H": 3.5}, "forward at 400 °C": {"log10_per_second": {"HSE06": -1.9, "HISS": -3.2, "r²SCAN": -1.8, "r²SCAN+rVV10": -1.9, "RPBE": -1.6}, "spread_in_decades": 1.6, "rate_over_that_with_D_for_every_moving_H": 2.8}, "reverse at 125 °C": {"log10_per_second": {"HSE06": -12.5, "HISS": -14.6, "r²SCAN": -12.3, "r²SCAN+rVV10": -12.5, "RPBE": -12.0}, "spread_in_decades": 2.6, "rate_over_that_with_D_for_every_moving_H": 3.5}, "reverse at 400 °C": {"log10_per_second": {"HSE06": -1.9, "HISS": -3.1, "r²SCAN": -1.8, "r²SCAN+rVV10": -1.9, "RPBE": -1.6}, "spread_in_decades": 1.5, "rate_over_that_with_D_for_every_moving_H": 2.8}}, "electrons_in_HSE06": {"gap of Al₀.₂₅Ga₀.₇₅N, eV": 3.72, "start": {"iao_charges": {"H293": 0.32, "H294": 0.02, "H295": -0.02, "N11": -0.88}}, "top": {"iao_charges": {"H293": 0.24, "H294": 0.18, "H295": -0.21, "N11": -0.95}, "localised orbitals over the valence edge of Al₀.₂₅Ga₀.₇₅N": [{"eV": 1.16, "spin": "both", "filling": 1.0, "largest_shares": {"N11": 0.26, "H295": 0.24, "N263": 0.09, "H294": 0.07}}]}, "end": {"iao_charges": {"H293": 0.02, "H294": 0.32, "H295": -0.02, "N11": -0.88}}}, "ends_in_HSE06": {"start": [{"atom": "H293", "bonds_angstrom": {"N11": 1.02}}, {"atom": "H294", "bonds_angstrom": {"H295": 0.746}}, {"atom": "H295", "bonds_angstrom": {"H294": 0.746}}, {"atom": "N11", "bonds_angstrom": {"H293": 1.02, "Al23": 1.914, "Ga27": 1.939, "Ga24": 1.949}, "bond_angles_degrees": [106.1, 106.6, 108.7, 109.2, 110.9, 115.0]}], "end": [{"atom": "H293", "bonds_angstrom": {"H295": 0.746}}, {"atom": "H294", "bonds_angstrom": {"N11": 1.02}}, {"atom": "H295", "bonds_angstrom": {"H293": 0.746}}, {"atom": "N11", "bonds_angstrom": {"H294": 1.02, "Al23": 1.914, "Ga27": 1.939, "Ga24": 1.949}, "bond_angles_degrees": [106.1, 106.5, 108.7, 109.2, 110.9, 115.0]}]}, "near_atoms_in_HSE06_angstrom": {"start": {"H295": [-2.0, -0.34, -0.26], "H294": [-2.14, -0.98, 0.1], "H293": [-0.41, 0.01, 1.12], "H168": [0.11, -1.73, -0.19], "N11": [-0.44, -0.03, 2.13], "N263": [0.13, 2.29, -0.34], "N271": [-0.51, 0.07, -2.48], "H174": [2.56, -0.54, 1.11], "H161": [1.61, 2.23, 1.22], "Ga27": [1.3, 0.56, 2.75], "N256": [-2.26, 2.04, -1.08], "Al23": [-0.92, -1.81, 2.66], "Ga24": [-1.79, 1.25, 2.7], "Si227": [-1.13, -1.58, -2.92], "H164": [-3.5, 0.81, 1.03], "N5": [-2.59, -2.27, 2.17], "N6": [-3.57, 0.83, 2.05], "N288": [-2.85, -2.01, -2.48], "Ga21": [-3.91, -1.02, 2.58], "N175": [-4.72, -0.51, -1.21], "N42": [1.26, 0.54, 4.66], "N38": [-0.86, -1.75, 4.58], "Al56": [-0.47, 0.0, 5.21]}, "top, those over 0.1 Å from the start": {"H295": [0.0, 0.0, 0.0], "H294": [-0.25, -0.02, 0.91], "H293": [0.05, 1.11, -0.04], "H161": [1.75, 2.12, 1.21]}, "end, those over 0.1 Å from the start": {"H294": [-0.4, 0.01, 1.11], "H293": [-2.13, -0.98, 0.1]}}, "run_times": ["r²SCAN relaxation in our DFT code (292 atoms): 58 s on 16 vCPUs (AMD EPYC).", "r²SCAN single point with a search for lower states in our DFT code (292 atoms): 137 s on 16 vCPUs (AMD EPYC).", "sketches of the reaction's routes from a model of springs: 5 s on 2 vCPUs (AMD EPYC).", "searches for saddles and their ends with a learned potential, and not DFT (294 atoms): 155 s on one shared H100.", "search of the reaction's routes with the learned potential PET-MAD (294 atoms): 1,246 s on 16 vCPUs (Intel Xeon).", "r²SCAN single point in our DFT code (294 atoms): 63 s on 16 vCPUs (AMD EPYC 9755).", "r²SCAN relaxation of a reaction's end in our DFT code (294 atoms): 164 s on 16 vCPUs (Intel Xeon 6975P-C).", "r²SCAN relaxation of a reaction's end in our DFT code, 3 runs (294 atoms): 9 to 12 s each on one H100.", "r²SCAN elastic band in our DFT code, 2 runs (294 atoms): 54 to 87 s each on one H100.", "r²SCAN single point with a search for lower states in our DFT code, 3 runs (294 atoms): 12 s each on one H100.", "HSE06 relaxation in our DFT code (292 atoms): 342 s on 16 vCPUs (AMD EPYC).", "HSE06 single point with a search for lower states in our DFT code (292 atoms): 37 s on one H200.", "HSE06 relaxation of a reaction's end in our DFT code, 2 runs (294 atoms): 15 s each on one H100.", "HSE06 elastic band in our DFT code (294 atoms): 144 s on one H100.", "HSE06 single point with a search for lower states in our DFT code, 3 runs (294 atoms): 36 s each on one H100.", "HISS single point with a search for lower states in our DFT code, 3 runs (294 atoms): 50 to 51 s each on one H100.", "HISS single point with a search for lower states in our DFT code (292 atoms): 59 s on one H200.", "RPBE single point with a search for lower states in our DFT code, 3 runs (294 atoms): 10 to 11 s each on one H100.", "RPBE single point with a search for lower states in our DFT code (292 atoms): 109 s on 16 vCPUs (AMD EPYC).", "r²SCAN+rVV10 single point with a search for lower states in our DFT code, 3 runs (294 atoms): 12 s each on one H100.", "r²SCAN+rVV10 single point with a search for lower states in our DFT code (292 atoms): 242 s on 16 vCPUs (Intel Xeon).", "r²SCAN displacements of hydrogen in our DFT code, 3 runs (294 atoms): 927 to 1,560 s each on 16 vCPUs (AMD EPYC 9755, Intel Xeon 6975P-C, Intel Xeon Platinum 8175M)."]}